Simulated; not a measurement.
{"formula": "Cr3Ni3Rh2", "space_group": "Immm", "property": "magnetic moments under pressure", "method": {"name": "r²SCAN, from cells of slightly less and more volume with the shape and atoms relaxed, at 0 K", "program": "dft", "known_error": "In our tests of r²SCAN on three strongly magnetic metals, the net moment's fall with pressure was within 12% of the measured one in two of them, but three times too small in YFe₂, and in 29 crystals whose d ln m/d ln V was 1 or more, another meta-GGA found no magnetic order in half, and typically differed by a factor of two in the rest."}, "notes": ["r²SCAN can give V, Cr or Mn moments that are too large, or that the real metal lacks, and may then make it far too soft. In one test, on ten metals in which a third or more of the atoms were of those elements and had at least 1 μB, three bulk moduli were 24 to 43% below the measured ones, and the rest within 18%.", "The remaining notes are on the crystal's structure and ground state.", "r²SCAN puts the magnetic metals Cr, Fe and Co too low in energy beside many of their compounds, so one that has been made can seem unstable, most of all where that element is among its competing phases.", "r²SCAN can give a metal moments that are too large, or that the real one lacks, and can choose the wrong order.", "r²SCAN's large moments on Cr made several metals' volumes over 5% too large in our tests."], "values": {"log_moment_slope_with_log_volume": 1.46, "hydrostatic_bulk_modulus_GPa": 180}, "structure": {"cell": {"a": 3.683, "b": 3.715, "c": 14.381}, "sites": [["Cr", "2a", 0, 0, 0], ["Cr", "4j", 0.5, 0, 0.1236], ["Ni", "2c", 0.5, 0.5, 0], ["Ni", "4j", 0.5, 0, 0.3801], ["Rh", "4i", 0, 0, 0.2515]], "relaxed_in": "r²SCAN", "starting_structure": "a calculated one from the Alexandria database"}, "ground_state": {"method": "r²SCAN", "program": "dft", "energy_above_hull_meV_per_atom": 60, "magnetic_order": "antiferromagnetic"}, "notes_on_the_results": {"notes": ["With 2% less and more volume (steps of 0.02 in ln V), and the shape and atoms relaxed, in the same magnetic order, the pressure changes by +3.77 and −3.42 GPa, which is a bulk modulus of 180 GPa. Each 1% of volume changes a by 0.32%, b by 0.25% and c by 0.44%.", "The integral of the spin density's size, which is 1.31 μB per atom, changes by −2.96% when squeezed and by +2.87% when stretched, so d ln m/d ln V is 1.46."]}, "run_times": {"this_property": ["r²SCAN relaxation in a fixed cell, 6 runs (16 atoms, 462 k-points, spin-polarised): from 34 s (2 steps) to 90 s (4 steps) on 16 vCPUs (Intel Xeon), summing to 6.0 min."]}}